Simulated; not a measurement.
{"material": "amorphous As₃₉Ge₈Te₅₃", "nominal_atomic_percent": {"As": 39.0, "Ge": 8.0, "Te": 53.0}, "how_its_cells_were_made": "A learned potential (a NEP) cooled 6 melts of about 100 atoms (starting temperature 1200 K) at 0.7 K/ps, under 0.3 GPa, and another, PET-MAD, annealed them. VASP, in r²SCAN+rVV10 without spin, then relaxed each glass's atoms and volume at 0 K. The melts were cooled under a load, which was chosen to bring six trial glasses near their measured densities. So fast a quench leaves more disorder than a real glass has, and the composition may really crystallise or unmix.", "cell": "Number 5 of 6. One cell's values scatter about the glass's.", "atoms_in_the_cell": {"As": 38, "Ge": 8, "Te": 52}, "structure": {"method": "A learned potential's quench, last relaxed in r²SCAN+rVV10 by our DFT code.", "cubic_cell_side_angstrom": 14.639, "positions_angstrom": {"As": [[4.95, 3.5, 2.02], [5.88, 5.25, 4.2], [5.2, 14.11, 3.77], [2.42, 9.92, 11.26], [6.35, 9.63, 0.56], [13.85, 0.47, 4.78], [7.96, 4.93, 2.89], [10.05, 8.87, 0.77], [12.18, 10.14, 0.78], [5.37, 8.22, 2.36], [8.66, 8.64, 8.56], [5.43, 10.53, 8.88], [2.83, 12.33, 10.96], [5.21, 0.69, 11.64], [3.56, 8.87, 9.3], [9.16, 9.79, 2.88], [13.2, 5.88, 5.0], [9.05, 12.65, 4.82], [9.29, 6.7, 3.96], [11.13, 3.2, 1.96], [12.87, 7.65, 3.26], [4.44, 10.85, 14.19], [5.69, 10.34, 12.11], [9.88, 11.96, 7.03], [14.25, 6.66, 1.49], [2.99, 11.41, 2.81], [11.39, 2.46, 9.72], [12.86, 1.77, 0.86], [2.08, 12.6, 8.64], [10.47, 13.31, 0.06], [7.96, 6.45, 7.67], [11.34, 0.8, 13.7], [12.02, 0.61, 6.51], [5.27, 12.24, 10.63], [2.6, 3.59, 1.3], [5.87, 2.0, 0.28], [10.95, 7.61, 8.41], [11.29, 8.43, 10.76]], "Ge": [[1.82, 4.22, 3.58], [4.85, 1.93, 3.98], [1.53, 7.85, 2.44], [6.31, 5.59, 9.32], [14.44, 8.65, 8.55], [10.84, 6.96, 2.07], [2.23, 14.35, 14.49], [9.56, 1.93, 0.58]], "Te": [[9.02, 7.69, 11.92], [13.89, 3.77, 3.57], [2.22, 6.55, 4.61], [2.99, 4.0, 10.11], [10.74, 5.07, 5.49], [14.15, 6.07, 9.05], [11.15, 13.71, 10.28], [7.24, 6.08, 0.64], [12.39, 9.45, 7.16], [7.89, 1.03, 11.64], [2.62, 13.38, 4.55], [14.51, 10.15, 10.68], [5.69, 6.65, 11.66], [7.8, 3.6, 13.93], [3.44, 7.5, 0.71], [4.69, 13.44, 0.13], [1.96, 9.18, 7.21], [4.43, 2.96, 12.86], [10.01, 4.7, 10.34], [9.02, 0.69, 4.85], [11.65, 11.48, 13.18], [11.11, 11.41, 3.67], [4.24, 12.0, 7.07], [8.06, 13.48, 13.6], [6.11, 7.24, 6.0], [12.44, 14.47, 2.6], [1.98, 1.11, 2.07], [2.87, 6.3, 11.66], [0.7, 10.2, 3.2], [13.27, 2.84, 11.45], [6.34, 13.97, 6.12], [12.63, 6.2, 11.36], [13.9, 14.57, 12.37], [0.46, 12.52, 14.12], [8.02, 0.48, 2.2], [4.15, 5.28, 7.93], [8.21, 10.03, 6.39], [7.47, 11.55, 1.88], [14.36, 12.62, 5.41], [8.35, 10.54, 12.4], [4.53, 9.83, 4.26], [6.67, 3.12, 5.54], [11.22, 5.15, 0.24], [8.77, 13.59, 8.8], [4.86, 1.28, 9.08], [13.75, 8.42, 14.21], [13.13, 13.43, 8.11], [12.8, 2.93, 7.5], [2.2, 0.53, 8.56], [7.62, 3.27, 9.39], [1.75, 1.4, 12.53], [2.69, 2.52, 5.35]]}}, "density": {"method": "The volume that VASP's r²SCAN+rVV10 gave after the learned potential's quench.", "known_error": "It was about 4% under the measured density in 32 chalcogenide glasses and films.", "g_per_cm3": 5.33}, "thermal_conductivity": {"method": "Calculated by the harmonic theory of Allen and Feldman, in r²SCAN+rVV10 without spin, by our plane-wave PAW DFT code. That relaxed the cell's atoms again at its volume, to 0.003 eV/Å, and found its force constants by perturbation theory, at 300 eV and Γ. They were interpolated to 4×4×4 wavevectors, with the long-ranged forces of the Born charges. A mode's diffusivity sums its couplings to the others by the heat flux, and we gave that sum's delta function a Gaussian's standard deviation of 0.32 meV, which is four spacings of the lower half of the modes. The modes have Bose–Einstein statistics, and the structure is frozen at every temperature. Anharmonicity, the long free paths of sound waves, any electrons' heat and a film's interfaces are left out.", "known_error": "It usually reads low, and it failed its check on changes. For about 35 chalcogenide glasses and films at room temperature, it gave a median of about 0.75 of the measured value, and 0.6 to 1.15 for eight in ten. Most bulk selenides read about 0.7, as did Ge₂Sb₂Te₅, the best-measured film, while one laboratory's films and two Te-rich glasses mostly read high. It followed the changes among bulk Ge–Ga–Se glasses, but among like tellurides it did worse than assuming none. Other temperatures are unchecked, and many such glasses soften or crystallise below 600 K.", "at_300_k_w_per_m_k": 0.138, "along_x_y_and_z_at_300_k_w_per_m_k": [0.139, 0.157, 0.12], "by_temperature_w_per_m_k": {"100 K": 0.13, "150 K": 0.135, "200 K": 0.137, "250 K": 0.138, "300 K": 0.138, "400 K": 0.139, "500 K": 0.139, "600 K": 0.139}}, "dielectric_response": {"method": "Perturbation theory in r²SCAN+rVV10 by our DFT code, on one shifted k-point, with the ions' part from the harmonic modes at Γ. One soft mode can dominate that part in a cell.", "known_error": "These weren't checked against measurements, and defect levels in a quenched cell's gap can inflate them. In 99 chalcogenide cells the electronic constant was a median 6% above that of a method in VASP, and the static one 9%. In this cell, the program warned that the k-points may be too few for this response.", "electronic_dielectric_constant": 17.9, "static_dielectric_constant": 35.6, "mean_born_charges_e": {"As": 0.55, "Ge": 1.82, "Te": -0.68}}, "run_times": ["r²SCAN+rVV10 relaxation, perturbation theory with a field and Allen–Feldman sums in our DFT code (98 atoms): 1,121 s on 16 vCPUs (AMD EPYC)."]}